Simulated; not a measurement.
{"fragment": "Hf(CH3NCH2)", "formula": "HfC2H5N", "face": "HfSi(210)", "about": "Part of a network of reactions for the thermal atomic layer deposition of HfSi on itself. The slab was cut from the crystal at rev-vdW-DF2's lattice (a = 6.878, b = 3.778, c = 5.234 Å), and is 6.0 Å thick, with its lowest 42% of atoms held and Si outermost. In rev-vdW-DF2 it had the lowest surface energy of 39 endings of 9 low-index faces that aren't polar, each in its smallest cell, at chemical potentials midway between those of the film's equilibria with its two neighbouring solids. In rev-vdW-DF2's tests of this slab with Cl, CO and an adatom, a finer k-mesh than the energies' moved an energy of adsorption by up to 0.004 eV (0.2%), a wider cell (where the site was the same) by 0.009 eV (0.5%), and more held layers by 0.07 eV (4.1%), where the percentages are of those energies' mean size.", "method": "Plane-wave PAW DFT. rev-vdW-DF2 made the structures and vibrations, from starts that learned potentials proposed, and r²SCAN+rVV10, optB88-vdW and RPBE are single points on those structures. optB88-vdW is close kin to rev-vdW-DF2, so their agreement shows little, and RPBE has no dispersion, so it binds large fragments too weakly. A star marks what is adsorbed. Each fragment is alone in its cell on a clean face, where a film that grows is crowded and rough. Energies are electronic, with no zero-point energy unless they say so. The slab is Hf24Si24, with its lowest 20 atoms held, in a cell of 1.07 nm² by 25 Å, with a dipole correction. Its k-mesh is 2×2 shifted for structures and 3×3 for energies, which are extrapolated from a Gaussian smearing of 0.2 eV. Each energy had a search for lower electronic states. rev-vdW-DF2's also tested for a magnet, and the other methods have spin only where it found one. Free molecules and solids were relaxed in rev-vdW-DF2 too, in cells and meshes of their own, and each method has one cutoff for them and the slab. Atoms count as bonded within 1.22 times the sum of their covalent radii plus 0.1 Å, and hollows of different stacking aren't told apart. Wavenumbers are with the slab held still, so by the reduced mass the stretch of a bond to one of its atoms is too low, by up to about half where that atom is much the lighter.", "search": "The learned potential PET-MAD relaxed 112 starts, which were made by docking it at random sites. It then tried 64 changes to the lowest. Another learned potential relaxed 144 more starts. DFT relaxed 5 of the proposed structures.", "known_errors": ["Against 9 binding energies of H, O and small molecules on Ru, Rh and Ir, derived from measurements, the mean absolute error was 0.33 eV (29% of the mean size) in rev-vdW-DF2, 0.49 (43%) in r²SCAN+rVV10, 0.33 (29%) in optB88-vdW and 0.29 (25%) in RPBE. In rev-vdW-DF2, all of them were too strong. RPBE's error is mostly that of NH₃ and two alkanes, which it binds too weakly or not at all. In rev-vdW-DF2, 7 differences between them of over 0.2 eV (0.61 on average) were 25% off, and 100% had the right sign. So rev-vdW-DF2 missed our pass mark (0.2 eV and 25%, with differences under 50% off and 85% right in sign). Trends between faces are barely tested. No measured case had a halogen, a precursor or a large ligand, or was on Mo or a compound.", "In all 26 whole reactions that were checked against tabulated enthalpies (of metal halides, carbonyls and RuO₄), all four methods put the way from the gaseous precursor to the film too far uphill, by a mean 1.6 to 1.9 eV a molecule (47% to 57% of the mean size). Their spread doesn't show this error, and how it's shared among the steps is unknown.", "A random 75 early fragments were searched again, about three times as hard and from another seed. In rev-vdW-DF2 that found a state over 0.1 eV lower (3% of a mean formation energy) in 6 of them, by at most 0.8 eV. The larger ones among them had had about 50 to 65 starts on PET-MAD, where later ones have 112."], "first_starts_that_became_something_else_on_PET-MAD": {"HfH(CH3NCH)*": 1}, "formation_energy_eV": {"reaction": "Hf(solid) + 2 CH4(g) + NH3(g) → Hf(CH3NCH2)* + 3 H2(g)", "rev-vdW-DF2": 1.83, "r²SCAN+rVV10": 2.12, "optB88-vdW": 1.79, "RPBE": 2.68, "range": "0.89 eV, 42% of their mean size (0.33 eV without RPBE)", "signs": "agree"}, "in_rev-vdW-DF2": {"bonded": "Hf to 4 Hf and 2 Si; C to 1 Hf; H to 1 Hf", "bonds_to_the_slab_Å": {"Hf1–Si(s)": [2.57, 2.87], "Hf1–Hf(s)": [3.06, 3.25, 3.28, 3.78], "C2–Hf(s)": [2.46], "H4–Hf(s)": [2.33]}, "own_bonds_Å": {"Hf1–C2": 2.3, "C2–H3": 1.11, "C2–H4": 1.13, "Hf1–N5": 1.99, "C2–N5": 1.46, "N5–C6": 1.44, "C6–H7": 1.11, "C6–H8": 1.1, "C6–H9": 1.11}, "bader_charge_e": 0.32, "bader_charges_e": {"Hf1": 1.33, "C2": -0.19, "H3": -0.0, "H4": -0.03, "N5": -1.18, "C6": 0.38, "H7": 0.0, "H8": 0.01, "H9": -0.0}, "work_function_eV": {"clean": 4.4, "with_it": 3.97}, "d_band_centre_of_the_bonded_atoms_when_clean_eV": 1.42, "largest_move_of_a_slab_atom_Å": 0.38, "wavenumbers_cm-1": "33 59 74 105 131 158 190 262 280 426 516 611 858 1048 1059 1110 1158 1205 1379 1400 1427 1443 2641 2879 2896 2918 2997", "poses_and_their_eV_above_it_on_the_structures_mesh": [["Hf to 4 Hf and 2 Si; C to 1 Hf; H to 1 Hf", 0.0], ["Hf to 3 Hf and 2 Si; N to 1 Hf", 0.02], ["Hf to 4 Hf and 2 Si; C to 1 Hf", 0.22]], "structure_Å": "Hf1 0.00 0.00 1.46; C2 -0.78 2.04 2.17; H3 -1.76 2.11 2.68; H4 -0.44 3.09 1.92; N5 0.24 1.32 2.92; C6 0.77 1.93 4.12; H7 1.26 2.89 3.89; H8 1.51 1.26 4.58; H9 -0.03 2.13 4.86; Si(s) -0.32 -0.12 -1.08; Hf(s) -2.98 -0.09 -0.87; Hf(s) 2.10 1.07 -0.82; Hf(s) -0.84 2.39 -0.26; Hf(s) 1.52 -2.15 -0.44; Si(s) -1.19 -2.23 0.09"}, "run_times": ["a search for a fragment's poses with the learned potential PET-MAD (57 atoms): 440 s on 16 vCPUs (AMD EPYC).", "relaxations with a learned potential, and not DFT (57 atoms): 20 s on one shared H100.", "rev-vdW-DF2 relaxation of a slab, 6 runs (48 to 57 atoms): 69 to 333 s each on 16 vCPUs (AMD EPYC, Intel Xeon).", "rev-vdW-DF2 single point on a slab, with a search for lower electronic states, 4 runs (48 to 57 atoms): 46 to 446 s each on 16 vCPUs (AMD EPYC, Intel Xeon).", "r²SCAN+rVV10 single point on a slab, with a search for lower electronic states, 2 runs (48 to 57 atoms): 94 to 133 s each on 16 vCPUs (AMD EPYC).", "optB88-vdW single point on a slab, with a search for lower electronic states, 2 runs (48 to 57 atoms): 55 to 91 s each on 16 vCPUs (Intel Xeon).", "RPBE single point on a slab, with a search for lower electronic states, 2 runs (48 to 57 atoms): 33 to 80 s each on 16 vCPUs (AMD EPYC, Intel Xeon).", "rev-vdW-DF2 force constants of an adsorbate by finite differences in the DFT code, 2 runs (57 atoms): 455 to 576 s each on 16 vCPUs (AMD EPYC, Intel Xeon)."]}